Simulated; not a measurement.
{"formula": "Sc4InGaO", "space_group": "Cmcm", "property": "relaxed structure and formation energy", "method": {"name": "r²SCAN", "program": "dft", "known_error": "On alloys and other crystals with few anions or none in our tests, it missed measured formation enthalpies by 0.05 eV per atom and volumes by 1.5% on average. Its competing phases and elements may have used any of our builds. Put on one zero, their energies agreed within 0.13 meV per atom in nine of ten, but about one magnetic run in fifty ended in another state."}, "notes": ["A learned potential took the relaxation's first steps, and DFT finished it. No distortion of lower symmetry was looked for, except any that an order of spins or orbitals brings, so the crystal may be unstable against one.", "The hull is built from a list of measured and predicted phases of these elements, in the same method. Most of those were relaxed by a learned potential and then loosely by DFT, which in a few left the potential's cell as it was.", "In our tests the cohesive energies of 22 transition metals missed by 0.4 eV per atom on average, and a compound carries its elements' errors in proportion.", "The states at the Fermi level are averaged over about 0.1 eV.", "A label such as Sc1 counts that element's sites, in the structure's order.", "Our list of phases has no other structure of this formula, so none was compared."], "caution": "Some of these results are doubtful; see the notes after them.", "structure": {"cell": {"a": 6.028, "b": 15.002, "c": 6.035}, "sites": [["Sc", "4c", 0, 0.0793, 0.25], ["Sc", "4c", 0, 0.4102, 0.25], ["Sc", "8d", 0.25, 0.25, 0], ["In", "4c", 0, 0.6068, 0.25], ["Ga", "4c", 0, 0.885, 0.25], ["O", "4c", 0, 0.2519, 0.25]], "relaxed_in": "r²SCAN", "before_relaxation": {"source": "a calculated one from the Alexandria database", "space_group": "Cmcm", "cell": {"a": 6.064, "b": 15.055, "c": 6.071}, "sites": [["Sc", "4c", 0, 0.0794, 0.25], ["Sc", "4c", 0, 0.4101, 0.25], ["Sc", "8d", 0.25, 0.25, 0], ["In", "4c", 0, 0.6065, 0.25], ["Ga", "4c", 0, 0.8852, 0.25], ["O", "4c", 0, 0.2513, 0.25]]}}, "values": {"formation_energy_eV_per_atom": -1.29, "energy_above_hull_meV_per_atom": 63, "cohesive_energy_eV_per_atom": 4.75, "band_gap_eV": 0.0, "states_at_fermi_level_per_eV_per_atom": 0.19, "unenhanced_sommerfeld_coefficient_mJ_per_K2_per_mol_of_atoms": 0.46, "density_g_per_cm3": 4.63, "volume_Å3_per_atom": 19.49, "magnetic_order": "none", "dimensions_of_bonding": 3, "is_polar": false, "nearest_neighbours_Å": {"Sc–O": 2.13, "Sc–Ga": 2.91, "Sc–In": 2.95}, "neighbours": {"Sc1": "1 O at 2.59 Å, 3 Ga (1 at 2.91 and 2 at 3.06 Å), 2 In at 3.04 Å and 4 Sc at 3.33 Å", "Sc2": "1 O at 2.38 Å, 3 In (1 at 2.95 and 2 at 3.03 Å), 2 Ga at 3.04 Å and 4 Sc at 3.21 Å", "Sc3": "2 O at 2.13 Å (180° apart), 2 Ga at 2.94 Å, 8 Sc at 3.01 to 3.33 Å and 2 In at 3.03 Å", "In": "9 Sc (1 at 2.95, 6 at 3.03 and 2 at 3.04 Å)", "Ga": "9 Sc at 2.91 to 3.06 Å", "O": "6 Sc (4 at 2.13, 1 at 2.38 and 1 at 2.59 Å) [OSc₆ octahedron, uneven bonds]"}, "lowest_mixture_of_other_formulas": [{"formula": "Sc3InO", "space_group": "Pm-3m", "share_of_atoms": 0.446, "formation_energy_eV_per_atom": -1.612, "structure_is_from": "OQMD"}, {"formula": "Sc3Ga2", "space_group": "I4/mcm", "share_of_atoms": 0.357, "formation_energy_eV_per_atom": -0.643, "structure_is_from": "the Materials Project"}, {"formula": "ScIn", "space_group": "P4/mmm", "share_of_atoms": 0.107, "formation_energy_eV_per_atom": -0.556, "structure_is_from": "the Materials Project"}, {"formula": "Sc2O3", "space_group": "Ia-3", "share_of_atoms": 0.089, "formation_energy_eV_per_atom": -3.857, "structure_is_from": "the Materials Project"}], "energy_above_that_mixture_meV_per_atom": 63}, "notes_on_the_results": {"notes": ["The formation energy is relative to hcp Sc (ferromagnetic in r²SCAN, unlike the real metal; the moments lower that metal by about 40 meV per Sc atom), tetragonal In, α-Ga and O₂ molecules.", "No lower state came from starting with parallel spins.", "It has no gap, as the valence and conduction bands overlap, by at least 0.25 eV.", "Its bands, in r²SCAN, touch or overlap only slightly, and that functional can close a real gap."]}, "run_times": {"relaxation_and_ground_state": ["The learned potential PET-MAD, first guess at the structure, which DFT may not use (14 atoms): 10 s on 4 vCPUs (Intel Xeon).", "r²SCAN single point, 4 runs (14 atoms): from 13 s (36 k-points, spin-polarised) to 35 s (120 k-points, spin-polarised, light settings) on 4 vCPUs (Intel Xeon), summing to 98 s.", "r²SCAN single point (14 atoms, 320 k-points): 15 s on 16 vCPUs (Intel Xeon).", "r²SCAN relaxation (14 atoms, 144 k-points, 6 steps): 20 s on 16 vCPUs (Intel Xeon).", "r²SCAN single point with band energies, 4 runs (14 atoms, 160 k-points): from 16 s (bands at 68 k-points) to 51 s (bands at 484 k-points) on 16 vCPUs (Intel Xeon), summing to 2.0 min.", "Together these used 48 vCPU-minutes."]}}